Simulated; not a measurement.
{"formula": "MnIrBr6", "space_group": "P-31m", "property": "relaxed structure and formation energy", "method": {"name": "r²SCAN+U+rVV10 (U = 1.7 eV on Mn)", "program": "The DFT code, and the DFT code for spin–orbit coupling, in r²SCAN's locally collinear form", "known_error": "On oxides and halides with a U in our tests, it missed measured formation enthalpies by 0.03 eV per atom and volumes by 2% on average. Its competing phases and elements may have used any of our builds. Put on one zero, their energies agreed within 0.13 meV per atom in nine of ten, but about one magnetic run in fifty ended in another state."}, "notes": ["A learned potential took the relaxation's first steps, and DFT finished it. No distortion of lower symmetry was looked for, except any that an order of spins or orbitals brings, so the crystal may be unstable against one.", "The values with spin–orbit coupling rest on a further run, with no atom moved and the spins started along c. All the others leave it out.", "The hull is built from a list of measured and predicted phases of these elements, in the same method. Most of those were relaxed by a learned potential and then loosely by DFT, which in a few left the potential's cell as it was.", "The energies of the metals with a U, and of O₂, F₂ and Cl₂, each have a shift that is fitted to measured formation enthalpies.", "The states at the Fermi level are averaged over about 0.1 eV.", "The formation energy is relative to Mn's fitted energy, fcc Ir and solid Br₂.", "The magnetic orders were compared without spin–orbit coupling, which is strong on Ir, and can change which is lowest.", "r²SCAN+U+rVV10 can choose the wrong magnetic order, or give one to a crystal that really has none."], "caution": "Some of these results are doubtful; see the notes after them.", "values": {"formation_energy_eV_per_atom": -0.619, "energy_above_hull_meV_per_atom": 47, "band_gap_eV": 0.0, "states_at_fermi_level_per_eV_per_atom": 0.52, "unenhanced_sommerfeld_coefficient_mJ_per_K2_per_mol_of_atoms": 1.23, "density_g_per_cm3": 5.41, "volume_Å3_per_atom": 27.88, "magnetic_order": "ferrimagnetic", "kind_of_order_is_decided_in_this_method": true, "net_moment_μB_per_formula_unit": 4.0, "formation_energy_with_spin_orbit_eV_per_atom": -0.627, "band_gap_with_spin_orbit_eV": 0.0, "states_at_fermi_level_with_spin_orbit_per_eV_per_atom": 0.3, "dimensions_of_bonding": 1, "is_polar": false, "nearest_neighbours_Å": {"Ir–Br": 2.49, "Mn–Br": 2.62}, "neighbours": {"Mn": "6 Br at 2.62 Å [MnBr₆ octahedron, angles 83 to 97°]", "Ir": "6 Br at 2.49 Å [IrBr₆ octahedron]", "Br": "1 Ir at 2.49 Å and 1 Mn at 2.62 Å (Ir–Br–Mn 76°)"}, "shortest_distances_of_other_pairs_Å": {"Mn–Ir": 3.15}, "lowest_mixture_of_other_formulas": [{"formula": "IrBr3", "space_group": "Fddd", "share_of_atoms": 0.5, "formation_energy_eV_per_atom": -0.388, "structure_is_by_analogy": true}, {"formula": "MnBr2", "space_group": "P-3m1", "share_of_atoms": 0.375, "formation_energy_eV_per_atom": -1.26}, {"formula": "Br2", "share_of_atoms": 0.125}], "energy_above_that_mixture_meV_per_atom": 47}, "structure": {"cell": {"a": 6.393, "c": 6.301}, "sites": [["Mn", "1a", 0, 0, 0], ["Ir", "1b", 0, 0, 0.5], ["Br", "6k", 0.3142, 0, 0.267]], "relaxed_in": "r²SCAN+U+rVV10 (U = 1.7 eV on Mn)", "before_relaxation": {"source": "a calculated one from the Alexandria database", "space_group": "C2/m", "cell": {"a": 6.959, "b": 12.343, "c": 6.302, "beta": 93.68}, "sites": [["Mn", "2a", 0, 0, 0], ["Ir", "2c", 0, 0, 0.5], ["Br", "4i", 0.2866, 0, 0.2783], ["Br", "8j", 0.1436, 0.1399, 0.7515]]}}, "notes_on_the_results": {"notes": ["The crystal's relaxation began in space group C2/m with 8 atoms in the primitive cell, and ended within 0.03 Å of the higher symmetry of space group P-31m.", "Through its 6 Br, Mn shares faces with 2 Ir. Through its 6 Br, Ir shares faces with 2 Mn.", "The strongest bonds, judged by their lengths, form chains, and the shortest contact between those is Br–Br at 3.78 Å.", "No other structure of this formula was found to lie lower.", "Occupations of the d shells' natural orbitals, out of 1 for each spin, with U = 1.7 eV on Mn: Mn, majority 1.00 × 3, 0.95 × 2 and minority 0.13 × 2, 0.05, 0.03 × 2.", "The electrons with a U may settle in several states, and this is the lowest that a search found in this cell.", "Spin–orbit coupling's change in the states at the Fermi level is so large that it may come from a sharp peak in the density of states, and is then unreliable.", "The crystal comes out as a metal with its U, which suits insulators: a U favours moments, and an order of charges or orbitals that would open a gap can be missed.", "That build's U acts on slightly different orbitals, and its runs started from the ground state's moments, but not from its filling of the orbitals. Of the runs with and without the coupling, the DFT code warned, as it usually does for a metal with a U, that a state with another order of spins, orbitals or charges may be lower and have a gap.", "With spin–orbit coupling, Ir's spin density can point many ways within each atom, and r²SCAN has no unique form for that. The run with it takes the locally collinear form, which follows the spin's direction at each point. The gap and Ir's spin can depend strongly on that choice, and on the code. The projected form, which is the DFT code's default and takes only the spin along one axis, tends to give narrower gaps, and the multicollinear form wider ones. None is known to be the most accurate. We haven't tested this form's energies or densities of states against another code."]}, "run_times": {"relaxation_and_ground_state": ["The learned potential PET-OMat, first guess at the structure, which DFT may not use (8 atoms): 8 s on 4 vCPUs (AMD EPYC).", "r²SCAN+U+rVV10 single point, 11 runs (8 atoms, spin-polarised): from 8 s (96 k-points, light settings) to 19 s (90 k-points, light settings) on 4 vCPUs, summing to 2.8 min.", "r²SCAN+U+rVV10 single point, 13 runs (spin-polarised, light settings): from 4 s (8 atoms, 96 k-points) to 16 s (16 atoms, 48 k-points) on 16 vCPUs, summing to 2.2 min.", "r²SCAN+U+rVV10 search for the lowest filling of the orbitals, 2 runs (8 atoms, 12 k-points, spin-polarised, light settings): 23 to 42 s each on 4 vCPUs (Intel Xeon).", "r²SCAN+U+rVV10 relaxation, 9 runs (spin-polarised): from 20 s (16 atoms, 90 k-points, 6 steps) to 2.8 min (32 atoms, 112 k-points, 2 steps) on 16 vCPUs, summing to 8.7 min.", "r²SCAN+U+rVV10 single point with band energies, 2 runs (8 atoms, 448 k-points, spin-polarised): 26 s (bands at 306 k-points) and 41 s (bands at 71 k-points) on 16 vCPUs (Intel Xeon).", "r²SCAN+U+rVV10 single point (8 atoms, 90 k-points, with the density of states on a finer mesh, spin-polarised): 2.3 min on 4 vCPUs (Intel Xeon).", "r²SCAN+U+rVV10+SOC single point (8 atoms, 90 k-points, with the density of states on a finer mesh): 6.3 min on 4 vCPUs (Intel Xeon).", "Together these used 4.0 vCPU-hours."]}}